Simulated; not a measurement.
{"formula": "Cs2SbBr5", "space_group": "I4mm", "property": "spin–orbit splittings at the band edges", "method": {"name": "r²SCAN with spin–orbit coupling", "program": "dft", "known_error": "In our tests on 11 semiconductors with no atom heavier than tellurium, r²SCAN's split-off energies were typically 5% under the measured ones (in Carrier and Wei, arXiv:cond-mat/0403409), while its gaps are usually too narrow, and its spin splittings have had only one test against measurement (Sakano et al., arXiv:1205.3005)."}, "notes": ["The bands, and so the gap, were made self-consistent with spin–orbit coupling, with no atom moved.", "Coordinates of k are in the reciprocal axes of the conventional cell.", "The remaining notes are on the crystal's structure and ground state.", "The gap of a halide in r²SCAN+rVV10 is typically 25 to 35% too narrow, by our tests."], "values": {"r²SCAN_gap_without_the_coupling_eV": 2.78, "r²SCAN_gap_with_the_coupling_eV": 2.71, "valence_top_at": "zone-boundary point k = (0.5, 0.5, 0.5)", "conduction_bottom_at": "near k = (0.02, 0.02, 0)", "valence_spin_splitting_meV": 0, "conduction_spin_splitting_meV": 7, "conduction_spin_splitting_coefficient_α_eV_Å": 0.15}, "structure": {"cell": {"a": 8.024, "c": 9.721}, "sites": [["Cs", "4b", 0, 0.5, 0], ["Sb", "2a", 0, 0, 0.2574], ["Br", "2a", 0, 0, 0.9972], ["Br", "8c", 0.2459, 0.2459, 0.2488]], "relaxed_in": "r²SCAN+rVV10", "starting_structure": "a calculated one from the Alexandria database"}, "ground_state": {"method": "r²SCAN+rVV10", "program": "dft", "energy_above_hull_meV_per_atom": 27, "magnetic_order": "none"}, "notes_on_the_results": {"notes": ["Without the coupling, neither edge is a threefold level that lies clear of the other bands, so no split-off energy is given.", "Spins at the valence edge: the band's two branches lie within 1 meV of each other. The edge is a valley away from the k-points at which time reversal makes them meet, so it has no linear coefficient. Of such points the band comes nearest to the edge at the zone-boundary point k = (0.5, 0.5, 0), 2.5 meV lower, near which its branches part by 2αk, with α of 0.13 eV Å along [1 1 0], under 0.05 along [1 −1 0], and next to nothing at right angles to both.", "Spins at the conduction edge: the band's two branches lie 6.8 meV apart. The edge lies 0.023 Å⁻¹ from Γ, where time reversal makes them meet, and 1.4 meV lower than the band there. Near Γ they part by 2αk, with a linear coefficient α of 0.15 eV Å across [0 0 1] and next to nothing along it. The spins circle round the point at right angles to k, in Rashba's pattern. Their component along any one axis makes up at most 50% of their squared length, with each direction of k weighted by its splitting squared. Rashba's pattern makes up 100% of the spins' squared length, with the same weights."]}, "run_times": {"this_property": ["r²SCAN single point, 2 runs (8 atoms): 7 s (3×3×3 k-mesh) and 11 s (5×5×5 k-mesh) on 4 vCPUs (Intel Xeon).", "r²SCAN single point with band energies, 2 runs (8 atoms, 3×3×3 k-mesh): 13 s (bands at 30 k-points) and 17 s (bands at 38 k-points) on 4 vCPUs (Intel Xeon).", "r²SCAN+SOC single point with band energies (8 atoms, 3×3×3 k-mesh, with a search for the band edges over many further k-points): 14 s on 16 vCPUs (AMD EPYC).", "Together these used 6.9 vCPU-minutes."]}}